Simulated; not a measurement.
{"formula": "Sr2SnGe", "space_group": "Amm2", "property": "Bader charges", "method": {"name": "r²SCAN, with Bader's analysis of the density", "program": "our DFT code", "known_error": "In our tests on over 100 crystals, our DFT code's and VASP's mean charges of an element differed by 0.01 e in the median, and by about 0.3 e at most, in perchlorates, where our DFT code's match a calculation with all the electrons."}, "notes": ["A Bader charge is not an oxidation state: in a salt it's usually smaller, and in an alloy it also counts how the atoms share the space.", "Our own script averages the atoms' charges, and gives any maximum of the density on a bond between two like atoms of a non-metal or metalloid to those atoms.", "Electrons between the atoms, as in an electride, count as an atom's unless the density has a maximum there.", "The values leave out spin–orbit coupling."], "structure": {"cell": {"a": 4.356, "b": 4.982, "c": 11.752}, "sites": [["Sr", "2a", 0, 0, 0], ["Sr", "2b", 0.5, 0, 0.2734], ["Sn", "2a", 0, 0, 0.7064], ["Ge", "2b", 0.5, 0, 0.5567]], "relaxed_in": "r²SCAN", "starting_structure": "a calculated one from the Open Quantum Materials Database"}, "values": {"mean_charges_e": {"Sr": 1.32, "Sn": -1.23, "Ge": -1.42}, "mean_basin_volumes_Å3": {"Sr": 22.2, "Sn": 43.3, "Ge": 39.8}}, "ground_state": {"method": "r²SCAN", "program": "our DFT code", "energy_above_hull_meV_per_atom": 17, "magnetic_order": "none"}, "run_times": {"this_property": ["Our DFT code, r²SCAN single point with Bader charges (4 atoms, 1,760 k-points): 60 s on 4 vCPUs (Intel Xeon)."]}}